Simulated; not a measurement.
{"property": "core-level binding energies and their shifts (XPS)", "surface": "amorphous SiO₂ with 4.1 OH per nm²", "species": "NMe3 (trimethylamine), after a reaction on the surface. It has become C3H10N (with H from the slab, with no bond to the surface). Within the slab 1 O–H bond opened.", "structure_from": "r²SCAN+rVV10 in our DFT code relaxed it, after a search with a learned potential. That search was for the whole adsorbate and met this product on the way, so other products may lie lower, and the barrier to it wasn't calculated. In that functional it lies at -1.23 eV from the clean slab and the free adsorbate.", "series": ["Core levels of the products of the adsorption of ammonia and the methylamines on amorphous SiO₂ with 4.1 OH per nm², changing the number of methyl groups", "Core levels of the products of the adsorption of NMe3 on hydroxylated amorphous oxides, changing the oxide", "Core levels of the products of the adsorption of NMe3 on hydroxylated SiO₂, changing its form and face", "Core levels of the products of the adsorption of NMe3 on the metals, nitrides and oxides that meet in selective deposition, changing the surface", "Core levels of the products of the adsorption of NMe3 on amorphous SiO₂, changing how the surface is ended"], "slab": "The slab was cut from a glass that the learned potential PET-MAD-S 1.6 quenched from the melt, and that r²SCAN+rVV10 relaxed to zero stress. Its lower part is held, and the cut bonds there are capped with H or OH. That potential chose which silanols to condense, and annealed the top, and r²SCAN+rVV10 then chose among several forms. Here its cell has 60 O, 29 Si, 21 H, 3 C and N in all, on 1.45 nm², which makes 0.69 of the added species per nm². This is one patch of 1.5 nm² of one glass, whose sites differ from each other and from other patches'. It has strained small rings, and hollows about 5 Å deep. The clean face is metastable, as a rearranged form of a slab of 101 atoms lies about 1.6 eV lower in r²SCAN+rVV10.", "definition": "A binding energy is the energy that takes one electron out of that atom's core shell, with the other electrons relaxed and the nuclei held, as in the main line of an X-ray photoelectron spectrum (XPS). It counts from the clean face's vacuum level, with the substrate's own lines held where they are on the clean face, as spectra are aligned in practice. A measured spectrum counts from the sample's Fermi level, and so lies several eV lower, so it's the distances between the lines here, the substrate's included, that compare with one. A shift is this line less the other, so that a positive one is a higher binding energy. Its initial-state part is the change in the depth of the shell's Kohn–Sham level without a hole, and its final-state part is the rest, which is negative where the hole is better screened. Satellites, multiplets and vibrations are left out.", "method": "Plane-wave PAW DFT in VASP 6.6.1, in r²SCAN, HSE06 and PBEsol, all on that one structure, with a cutoff of 450 eV, real-space projectors, Gaussian smearing of 0.05 eV, the Γ point, and the Coulomb kernel cut off across the vacuum. The PAW files are O, Si_GW, H, C and N_GW. Each energy is the difference of two self-consistent total energies, with and without the hole (ΔSCF). The hole is spherical and has no spin, and the rest of the core is frozen. The runs have no spin. The electron leaves the slab. Our own classical correction turns the thin slab, with a hole in every cell, into a thick solid with one hole. It treats the hole as a charge in a layered dielectric (after Komsa and Pasquarello, Phys. Rev. Lett. 110, 095505, 2013), whose permittivity is the slab's own answer to a field in r²SCAN. With a hole the bands' fillings are held, with few or no empty bands, so VASP's warnings of too few bands and of their order are expected. The energy is minimised until a step gains under 3 meV, or for at most 16 steps (twice, if those still gain over 30), in PBEsol from the ground state's orbitals, and then in each other functional from the last one's. That aims at the state which grows out of the ground state, though where the hole pulls an empty level down, electrons can drift into it. Charges are Bader's, from critic2, and count the hole's own. They're only a rough guide to a shift, since a hole makes its atom's basin swell, and the border between two atoms of one element moves easily. So a species' gain of Bader electrons overstates what the hole draws from the slab, most of all where its atom is bonded to the surface. A bond here is a distance within about 0.4 Å of the sum of two covalent radii.", "scale": "The calculation gives only differences, so each functional is made to match one measured line of each element, which no shift depends on: N 1s at 405.52 eV in NH3 gas (as given by Jana and Herbert, 2023); C 1s at 290.84 eV in CH4 gas (as given by Wang and Chong, 2025); O 1s at 539.9 eV in H2O gas (as given by Ozaki et al., 2016); Si 2p3/2 at 107.1 eV in SiH4 gas (our estimate from the 107.3 eV that Ozaki et al., 2016 give for Si 2p, which we take for the doublet's centre).", "known_errors": "Our lab check was on OH, water and small molecules on oxides, half of them on TiO₂. r²SCAN missed 14 measured shifts between two lines of one element in one sample by 0.30 eV on average, or 11% of their mean size (HSE06 by 0.31 eV and PBEsol by 0.29 eV), and by 1.1 at most, and had the right sign in 14 of the 14 of 0.2 eV or more. It missed 4 distances between lines of unlike elements by 0.34 eV on average, or 0.16% (HSE06 by 0.26 eV and PBEsol by 0.53 eV), and by 0.5 at most. That met our own marks. It had no case like this one, with such a species on this sort of substrate, so these values' errors may be larger. On the molecules by which we chose the PAW files, r²SCAN's shifts differed on average from those of all-electron PySCF, whose whole core relaxes, by 0.04 eV for N (1%; 8 molecules; 0.02 eV in the final-state part alone), 0.05 eV for C (1%; 10 molecules; 0.03 eV in the final-state part alone), 0.03 eV for O (2%; 8 molecules; 0.05 eV in the final-state part alone) and 0.18 eV for Si (7%; 6 molecules; 0.11 eV in the final-state part alone). In tests on a few insulators and semiconductors, a line moved by 0.03 eV on average and 0.16 at most with the holes twice as far apart, at the same coverage (21 holes, in PBEsol); by 0.03 eV on average and 0.10 at most with a thicker slab (9 holes, in PBEsol); by 0.01 eV on average and 0.08 at most with a finer k-mesh (15 holes, in PBEsol); by 0.03 eV on average and 0.13 at most with a cutoff of 600 eV and exact projectors (9 holes, in r²SCAN). Between our thin slabs of one compound, the distance of the substrate's own lines from each other varies by up to about 0.4 eV (0.7 in SrTiO₃). No shift of a surface species from a free molecule was checked against measurements, and such a one also has the error of the face's vacuum level. The lines are for this coverage, and include the field of the species in the other cells. In three PBEsol tests outside metals, a quarter of the coverage moved a line by 0.14 to 0.37 eV, or 14 to 27% of the species' change to the vacuum level. A line also depends on its structure: bonds 0.02 Å shorter moved one molecule's Hf 4f by 0.22 eV.", "substrate": {"about": "Its own lines are of a hole on one atom near the clean slab's middle, which is only 5 Å under its outermost atoms, moved by their initial-state shifts to the mean of that element's atoms there.", "binding_energy_eV": {"Si 2p3/2": {"r²SCAN": 108.86, "HSE06": 108.91, "PBEsol": 108.59}, "O 1s": {"r²SCAN": 538.2, "HSE06": 538.17, "PBEsol": 538.16}}, "standard_deviation_of_those_atoms'_levels_in_r²SCAN_eV": {"Si": 0.18, "O": 0.16}, "electronic_permittivity_in_the_slab's_middle_in_r²SCAN": 2.3, "change_of_the_vacuum_level_from_the_clean_face's_in_r²SCAN_eV": -0.23}, "lines": [{"line": "N 1s", "atom": "N1", "which_is": "N in C3H10N (which has no bond to the surface), bonded to H and 3 C", "atoms_like_it_with_itself": 1, "bond_lengths_ang": {"H": [1.09], "C": [1.48, 1.48, 1.48]}, "hydrogen_bonds": ["donated to O, 1.54 Å from the H"], "height_over_the_clean_face's_outermost_heavy_atom_ang": -0.6, "binding_energy_eV": {"r²SCAN": 407.42, "HSE06": 407.51, "PBEsol": 407.48}, "shifts": [{"from": "free NMe3's N bonded to 3 C", "eV": {"r²SCAN": 2.67, "HSE06": 2.73, "PBEsol": 2.57}, "initial-state_part_in_r²SCAN_eV": 3.54, "final-state_part_in_r²SCAN_eV": -0.87}], "in_r²SCAN": {"bader_charge_without_and_with_the_hole_e": [-1.18, -1.18], "species'_gain_of_bader_electrons_with_the_hole": 0.12, "correction_for_the_hole's_images_already_included_eV": 2.29}}, {"line": "C 1s", "atom": "C2", "which_is": "C in C3H10N (which has no bond to the surface), bonded to 3 H and N", "atoms_like_it_with_itself": 3, "bond_lengths_ang": {"H": [1.09, 1.09, 1.09], "N": [1.48]}, "height_over_the_clean_face's_outermost_heavy_atom_ang": 0.6, "binding_energy_eV": {"r²SCAN": 292.22, "HSE06": 292.26, "PBEsol": 292.15}, "shifts": [{"from": "free NMe3's C bonded to 3 H and N", "eV": {"r²SCAN": 0.95, "HSE06": 0.98, "PBEsol": 0.87}, "initial-state_part_in_r²SCAN_eV": 1.6, "final-state_part_in_r²SCAN_eV": -0.65}], "in_r²SCAN": {"bader_charge_without_and_with_the_hole_e": [0.24, -0.79], "species'_gain_of_bader_electrons_with_the_hole": 0.07, "range_of_the_like_atoms'_initial-state_shifts_from_this_one_eV": [-0.23, 0.03], "correction_for_the_hole's_images_already_included_eV": 2.39}}, {"line": "O 1s", "atom": "O3", "which_is": "surface O bonded to Si", "atoms_like_it_with_itself": 1, "bond_lengths_ang": {"Si": [1.58]}, "hydrogen_bonds": ["accepted from O, 1.43 Å from the H", "accepted from N, 1.54 Å from the H"], "height_over_the_clean_face's_outermost_heavy_atom_ang": -0.2, "binding_energy_eV": {"r²SCAN": 535.98, "HSE06": 535.93, "PBEsol": 536.12}, "shifts": [{"from": "the substrate's own line", "eV": {"r²SCAN": -2.23, "HSE06": -2.24, "PBEsol": -2.04}, "initial-state_part_in_r²SCAN_eV": -1.94, "final-state_part_in_r²SCAN_eV": -0.29}], "in_r²SCAN": {"bader_charge_without_and_with_the_hole_e": [-1.5, -0.83], "correction_for_the_hole's_images_already_included_eV": 2.27}}], "agreement_of_the_functionals": {"shifts_whose_sign_they_agree_on": 3, "shifts_whose_sign_they_disagree_on": 0, "their_mean_span": "0.16 eV, or 8% of the shifts' mean size"}, "clean_face's_top_atoms'_binding_energies_in_r²SCAN_eV": ["O bonded to H and Si, 0.0 Å deep: 537.80", "O bonded to H and Si, 0.4 Å deep: 538.92", "O bonded to 2 Si, 2.8 Å deep: 538.15"], "structure": {"about": "In Å, with z along the outward normal. The atoms with lines are numbered, and the rest of the species and the slab's nearest atoms follow.", "cell_ang": [[12.048, 0.0, 0.0], [-0.184, 12.041, 0.0], [0.0, 0.0, 22.0]], "atoms": ["N1 0.00 0.00 0.00", "C2 -0.21 0.86 1.19", "O3 2.32 -1.18 0.41", "H 0.98 -0.46 0.12", "C -0.04 0.80 -1.25", "C -0.98 -1.11 -0.05", "H 0.68 1.61 -1.18", "H 0.20 0.15 -2.09", "H -1.04 1.21 -1.37", "H -0.11 0.25 2.08", "H -1.20 1.31 1.14", "H 0.55 1.64 1.18", "H -0.77 -1.72 -0.93", "H -1.99 -0.70 -0.12", "H -0.87 -1.72 0.85", "H 3.13 -0.02 0.17", "Si 2.53 -2.25 -0.72", "O 2.32 3.01 -0.19", "O 3.76 0.78 -0.03", "O 2.24 -1.46 -2.16", "O -2.85 2.99 -1.91", "O 1.42 -3.44 -0.64", "O -3.11 0.37 -2.94", "O 3.94 -3.09 -0.73", "O 3.15 1.80 -2.44", "Si 3.50 2.12 -0.86", "H 2.24 3.95 -0.41", "O 1.60 3.76 -3.09", "Si -3.65 1.92 -2.86", "O -0.68 2.82 -4.00", "O -2.85 -2.29 -3.37", "O -1.86 -4.62 -2.33", "Si 2.86 2.85 -3.62"]}, "run_times": ["the ground state of a slab in VASP, in PBEsol and then r²SCAN and then HSE06, with its answer to a field (114 atoms): 1,028 s on 16 vCPUs (Intel Xeon).", "a core hole of a slab in VASP, in PBEsol and then r²SCAN and then HSE06, 3 runs (114 atoms): 515 to 632 s each on 16 vCPUs (AMD EPYC)."]}